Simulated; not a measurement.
{"step": "Mo(NH2)F3* → MoF3* + NH2*", "face": "β-Mo₂N(001)", "about": "Part of a network of reactions for the thermal atomic layer deposition of Mo2N on itself. The slab was cut from the crystal at rev-vdW-DF2's lattice (a = 4.244, c = 7.987 Å), and is 10.3 Å thick, with its lowest 67% of atoms held and Mo and N outermost. In rev-vdW-DF2 it had the lowest surface energy of 12 endings with the film's own formula, of 8 low-index faces that aren't polar, each in its smallest cell. In rev-vdW-DF2's tests of this slab with Cl, CO and an adatom, a finer k-mesh than the energies' moved an energy of adsorption by up to 0.03 eV (1.3%), a wider cell (where the site was the same) by 0.01 eV (0.4%), and more held layers by 0.01 eV (0.6%), where the percentages are of those energies' mean size. In rev-vdW-DF2 3.5% of the bulk crystal's phonon modes are imaginary, down to 125i cm⁻¹, so it may distort, though this slab didn't. By that functional's static energies this ending would take up more N wherever the film is stable, so a lone fragment here binds to a face that would probably be partly covered. Vibrations are taken on a rigid slab, so by the reduced mass the stretch of a bond to one of its N, other than H's, can be a quarter or more too low. The film is taken to be this form of the crystal, though it may grow in another, or be amorphous.", "method": "Plane-wave PAW DFT in our DFT code. rev-vdW-DF2 made the structures and vibrations, from starts that learned potentials proposed, and r²SCAN+rVV10, optB88-vdW and RPBE are single points on those structures. optB88-vdW is close kin to rev-vdW-DF2, so their agreement shows little, and RPBE has no dispersion, so it binds large fragments too weakly. A star marks what is adsorbed. Each fragment is alone in its cell on a clean face, where a film that grows is crowded and rough. Energies are electronic, with no zero-point energy unless they say so. The slab is Mo72N36, with its lowest 72 atoms held, in a cell of 1.08 nm² by 27.5 Å, with a dipole correction. Its k-mesh is 2×2 shifted for structures and 3×3 shifted for energies, which are extrapolated from a Gaussian smearing of 0.2 eV. Each energy had a search for lower electronic states. rev-vdW-DF2's also tested for a magnet, and the other methods have spin only where it found one. Wavenumbers are with the slab held still, so by the reduced mass the stretch of a bond to one of its atoms is too low, by up to about half where that atom is much the lighter. Reactants and products are each at their lowest found, and apart, from runs that aren't among those timed here. Atoms count as bonded within 1.22 times the sum of their covalent radii plus 0.1 Å, and hollows of different stacking aren't told apart.", "search": "The learned potential PET-MAD began 18 scans and 40 guesses with the bonds half made, and refined the lowest, which it also tried at 24 other places. Another learned potential climbed from 32 copies of the lowest tops. DFT tried 3 of the lowest paths, and a lower one may exist. Moves between sites and conformers are taken to be faster than the step. One calculator jumped between all these structures, which is the likely cause of any warning on its trajectory's energy.", "known_errors": ["Against 15 barriers of small molecules on Ru, Rh, Ir and NiAl, derived from measurements (three are those of functionals that match molecular beams, one of them RPBE), the mean absolute error was 0.41 eV (46% of the mean size) in rev-vdW-DF2, 0.50 (55%) in r²SCAN+rVV10, 0.35 (39%) in optB88-vdW and 0.16 (18%) in RPBE. On average rev-vdW-DF2 put the 7 from the gas 0.56 eV (77%) too low, the 5 splittings on the surface 0.29 eV (31%) too low and the 3 recombinations 0.28 eV (22%) too high. In rev-vdW-DF2, 29 differences between them of over 0.2 eV (0.87 on average) were 58% off, and 86% had the right sign. So rev-vdW-DF2 missed our pass mark (0.2 eV and 25%, with differences under 50% off and 85% right in sign). RPBE met it. Trends between faces are barely tested. No measured case had a halogen, a precursor or a large ligand, or was on Mo or a silicide.", "In all 26 whole reactions that were checked against tabulated enthalpies (of metal halides, carbonyls and RuO₄), all four methods put the way from the gaseous precursor to the film too far uphill, by a mean 1.6 to 1.9 eV a molecule (47% to 57% of the mean size). Their spread doesn't show this error, and how it's shared among the steps is unknown.", "A random 162 steps were searched again on PET-MAD alone, about three times as hard and from another seed. In rev-vdW-DF2 its top was over 0.1 eV lower (about 14% of a typical barrier) in 24, and that much higher in 11. Only 10 of the lower ones were converged saddles that lead to the products, and those were at most 0.5 eV lower.", "As a test of the program alone, VASP made r²SCAN+rVV10 single points on the same structures for 1099 steps of smaller fragments without spin. Its barriers differed from our DFT code's by a mean 0.004 eV (0.6% of their mean size), and by at most 0.03."], "outcome": "The top is a saddle that was converged on DFT's forces, with a negative curvature along its mode. DFT relaxations from its two sides gave the structures before and after it. Those could stop at 0.05 eV/Å, so either may be a shelf and no true minimum.", "top_above_the_reactants_eV": {"rev-vdW-DF2": 1.19, "r²SCAN+rVV10": 1.54, "optB88-vdW": 1.17, "RPBE": 1.04, "range": "0.50 eV, 40% of their mean size (0.37 eV without RPBE)"}, "reaction_energy_eV": {"rev-vdW-DF2": 0.66, "r²SCAN+rVV10": 0.95, "optB88-vdW": 0.72, "RPBE": 0.63, "range": "0.32 eV, 43% of their mean size (0.29 eV without RPBE)", "signs": "agree"}, "rates": {"about": "By transition-state theory, at kT/h over the highest in free energy of the top and the two sides, with no tunnelling, diffusion or count of equivalent paths. Where two fragments meet, a constant is per site, and is to be multiplied by both coverages. The adsorbate's atoms vibrate harmonically on a rigid slab, with imaginary modes and those under 50 cm⁻¹ raised to that, which understates the entropy of what is loosely bound.", "°C": [200, 300, 400], "forward": {"rev-vdW-DF2_zero_point_change_to_the_top_eV": -0.05, "rev-vdW-DF2_prefactor_over_the_top_at_300_°C_per_s": "2.0e+13", "log10_rate_constant_per_s": {"rev-vdW-DF2": [1.0, 3.2, 4.8], "r²SCAN+rVV10": [-2.6, 0.2, 2.2], "optB88-vdW": [1.3, 3.4, 4.9], "RPBE": [2.7, 4.6, 5.9], "range": [5.3, 4.4, 3.7], "range_without_RPBE": [3.9, 3.2, 2.7]}}, "backward": {"rev-vdW-DF2_zero_point_change_to_the_top_eV": -0.04, "rev-vdW-DF2_prefactor_over_the_top_at_300_°C_per_s": "8.7e+12", "log10_rate_constant_per_s": {"rev-vdW-DF2": [7.7, 8.7, 9.3], "r²SCAN+rVV10": [7.0, 8.1, 8.9], "optB88-vdW": [8.5, 9.3, 9.9], "RPBE": [9.0, 9.7, 10.2], "range": [2.0, 1.6, 1.3], "range_without_RPBE": [1.5, 1.2, 1.0]}}}, "in_rev-vdW-DF2": {"apart": {"Mo(NH2)F3*": "Mo to 4 Mo; F to 1 Mo (×3); N to 1 Mo", "MoF3*": "Mo to 4 Mo; F to 1 Mo (×2)", "NH2*": "N to 2 Mo"}, "along_the_path": {"before": {"eV_against_the_top_on_the_structures_mesh": -0.66, "parting_Mo1–N5_Å": 2.13, "bonded": "Mo to 4 Mo; F to 1 Mo (×2); N to 1 Mo"}, "top": {"eV_against_the_top_on_the_structures_mesh": 0.0, "parting_Mo1–N5_Å": 3.16, "bonded": "Mo to 4 Mo; F to 1 Mo (×2); N to 1 Mo"}, "after": {"eV_against_the_top_on_the_structures_mesh": -0.46, "parting_Mo1–N5_Å": 3.87, "bonded": "Mo to 4 Mo; F to 1 Mo (×2); N to 2 Mo"}}, "at_the_top": {"bonds_to_the_slab_Å": {"Mo1–Mo(s)": [2.35, 2.78, 2.8, 3.06], "F3–Mo(s)": [2.09], "F4–Mo(s)": [2.1], "N5–Mo(s)": [2.04]}, "own_bonds_Å": {"Mo1–F2": 1.91, "Mo1–F3": 2.04, "Mo1–F4": 2.04, "N5–H6": 1.02, "N5–H7": 1.02}, "bader_charge_e": -1.14, "bader_charges_e": {"Mo1": 1.25, "F2": -0.63, "F3": -0.67, "F4": -0.68, "N5": -1.14, "H6": 0.37, "H7": 0.36}, "work_function_eV": {"clean": 4.15, "with_it": 4.88}, "d_band_centre_of_the_bonded_atoms_when_clean_eV": -0.3, "largest_move_of_a_slab_atom_Å": 0.28, "wavenumbers_cm-1": "148i 67 100 146 159 184 187 206 229 354 360 447 462 481 504 543 597 664 1490 3366 3462", "structure_Å": "Mo1 0.00 0.00 1.59; F2 0.47 0.46 3.38; F3 1.24 -1.59 1.85; F4 -1.60 1.25 1.84; N5 -2.49 -1.94 1.68; H6 -2.92 -1.18 2.21; H7 -2.20 -2.68 2.32; Mo(s) -1.78 -1.71 -0.21; Mo(s) 1.16 1.15 -0.11; Mo(s) -1.72 1.23 -0.25; Mo(s) 1.13 -1.77 -0.23"}}, "doubts": ["Some of these results are doubtful; see the notes after them."], "notes_on_the_results": {"doubts": ["Mo(NH2)F3* has a moment in r²SCAN+rVV10 that differs from rev-vdW-DF2's by over 2 μB, so that energy may include the slab's own magnetism."]}, "run_times": ["a search for a fragment's poses with the learned potential PET-MAD (115 atoms): 1,162 s on 16 vCPUs (Intel Xeon).", "a search for a step's saddles with the learned potential PET-MAD (115 atoms): 704 s on 16 vCPUs (AMD EPYC).", "rev-vdW-DF2 search for a saddle and its ends in our DFT code, with the learned potential PET-MAD choosing the steps, 2 runs (115 atoms): 635 to 3,314 s each on 16 vCPUs (AMD EPYC, Intel Xeon).", "rev-vdW-DF2 relaxation of a slab in our DFT code (108 atoms): 56 s on 16 vCPUs (AMD EPYC).", "rev-vdW-DF2 single point on a slab in our DFT code, with a search for lower electronic states, 3 runs (108 to 115 atoms): 31 to 1,487 s each on 16 vCPUs (AMD EPYC, Intel Xeon).", "r²SCAN+rVV10 single point on a slab in our DFT code, with a search for lower electronic states, 2 runs (108 to 115 atoms): 200 to 227 s each on 16 vCPUs (AMD EPYC).", "optB88-vdW single point on a slab in our DFT code, with a search for lower electronic states, 2 runs (108 to 115 atoms): 76 to 95 s each on 16 vCPUs (AMD EPYC, Intel Xeon).", "RPBE single point on a slab in our DFT code, with a search for lower electronic states, 2 runs (108 to 115 atoms): 73 to 122 s each on 16 vCPUs (AMD EPYC, Intel Xeon).", "searches for saddles and their ends with a learned potential, and not DFT (115 atoms): 23 s on one shared H100.", "rev-vdW-DF2 force constants of an adsorbate by finite differences in our DFT code, 2 runs (115 atoms): 493 to 773 s each on 16 vCPUs (AMD EPYC, Intel Xeon)."]}